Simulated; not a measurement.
{"material": "amorphous SiO₂/largely crystalline HfO₂ with an oxide layer of 75% Ta and 25% Ce", "family": "dipole layers between amorphous silica and largely crystalline hafnia", "design": {"dopant": "Ce", "codopant": "Ta", "share": 75}, "added_cations_1e14_per_cm2": {"Ce": 1.81, "Ta": 5.44}, "method": "Learned potentials made this structure. NEP89 quenched the two films, and PET-MAD relaxed them, and then, with every mass set to 25 u, melted the middle of the stack at 5000 K, held it at 3200 K for 4.5 ps, cooled it to 1400 K in 9 ps and then to 100 K, and relaxed it. r²SCAN at 500 eV (PAW, Γ point, dipole correction) then relaxed it for up to 12 steps, towards 0.12 eV/Å. Atoms tagged 0 stayed where the potentials put them, and those tagged 2 moved as one body. The undoped stacks' and crystalline oxides' values were calculated beforehand in the DFT code, with the same PAW files. A threshold shift is the vacuum step of a blank, which is the same stack with a layer of HfO₂, less this stack's.", "check_against_measurements": "This method missed its check: for six elements, differences between mean shifts were 0.32 V off, where 0.25 was allowed and predicting no change gives 0.44. That supports a large change's direction, and not its size. The other quantities are unchecked. No measured shift was compared for Ce.", "limits": "There is no silicon channel, gate metal or fixed charge, and the layer was put at the interface by hand. The potentials have no explicit long-range electrostatics. PET-MAD's energies favour large dipoles more than r²SCAN's do, so it probably exaggerates differences between layers. The slab's free faces can set its gap. The melt's height is fixed by an assumed volume for each oxide, which the added thickness mostly repeats.", "note": "This is one small glass. Its step scatters from glass to glass by 0.6 to 1.2 V, depending on the layer, so only the mean of many is a prediction. A state's shares are as the DFT code divides it among the atoms, and another division would give other shares.", "zero_of_the_shifts": "The blank only adds HfO₂ to HfO₂, which should shift nothing, yet its vacuum step lies 0.26 ± 0.05 V from that of the stack with no layer, for an unknown cause. So the zero of these shifts is unsure by about that much, and those from the blank were mostly more negative than the measured ones.", "threshold_shift_of_all_cells_V": {"mean": -0.377, "standard_error": 0.063, "cells": 125, "mean_from_the_stack_with_no_layer": -0.113}, "r2SCAN": {"vacuum_step_hafnia_less_silica_eV": -1.677, "slab_gap_eV": 1.482, "highest_filled_state_shares": {"O": 0.94, "Si": 0.01, "Hf": 0.03, "Ta": 0.01, "Ce": 0.0}, "lowest_empty_state_shares": {"O": 0.03, "Si": 0.0, "Hf": 0.0, "Ta": 0.0, "Ce": 0.97}, "threshold_shift_V": 0.216, "largest_force_left_eV_per_angstrom": 0.129, "dopants": {"Ce": {"effective_coordination_number": 3.94, "oxygen_bond_angstrom": 2.154, "share_of_its_oxygens_on_Si": 0.22, "share_of_its_oxygens_on_Hf": 0.44}, "Ta": {"effective_coordination_number": 5.05, "oxygen_bond_angstrom": 1.939, "share_of_its_oxygens_on_Si": 0.27, "share_of_its_oxygens_on_Hf": 0.42}}, "Si_O_Si_bridges": 43, "oxygens_on_one_Si": 10, "O_O_bonds": 0}, "structure_from_the_learned_potentials": {"cell_angstrom": [10.5, 10.5, 30.0], "elements": "O Si O O O O O O O O O O O Si Si Si O O Si Si O O O O Si Si O Si Si O Si O Si O O O O Si O Si Si O O O Si O O O O O Si O O O O O O O Si O Si O Si O O Si Si Si Si O O O Hf O O Hf Hf O O O O O O O O O O O O Hf O O O Hf O Hf O O O O O O Hf O Hf O O Hf Hf Hf O O Hf O O O Hf Hf O O O O Hf O Hf Hf O Hf O Hf O Hf O O Hf Hf O O O Hf O O O Hf Ta Ta Ta O Ta Ce O Ce O O O O O O Ta O O Ta O O O O O O O O O", "tags": "011001110001000011001101111100011001001110000010100101100001111000110011111211222221112122211112112122211122112122221122112121221122211222111212111111111111111111111111111", "positions_angstrom": [[9.02, 7.674, 6.177], [5.748, 8.435, 13.174], [4.821, 7.85, 11.974], [6.569, 7.898, 8.787], [5.704, 0.952, 7.829], [0.183, 0.046, 12.522], [6.797, 7.241, 13.577], [2.983, 1.707, 9.644], [7.184, 9.766, 6.239], [5.627, 4.313, 5.611], [6.888, 3.154, 7.496], [3.535, 6.021, 16.389], [9.786, 10.264, 6.137], [10.114, 6.482, 6.515], [3.222, 9.884, 6.457], [6.782, 3.162, 5.867], [9.752, 6.658, 12.579], [8.871, 8.929, 13.693], [4.653, 4.762, 6.877], [9.652, 3.538, 6.152], [5.577, 5.978, 10.407], [0.304, 5.682, 10.276], [3.261, 10.345, 8.009], [6.134, 2.803, 9.794], [4.467, 6.336, 11.524], [1.713, 6.673, 9.983], [1.748, 10.072, 10.349], [10.046, 7.014, 11.058], [9.175, 4.836, 8.774], [6.327, 1.685, 5.377], [5.993, 0.391, 6.305], [7.134, 9.882, 10.268], [3.678, 1.741, 11.123], [0.166, 2.249, 6.01], [3.303, 5.57, 6.452], [0.898, 7.871, 10.75], [5.41, 5.811, 7.843], [2.508, 6.942, 6.869], [4.951, 0.713, 11.159], [7.418, 3.056, 10.825], [7.821, 8.694, 9.473], [2.224, 7.022, 8.462], [3.272, 8.268, 6.377], [9.987, 6.098, 8.107], [8.67, 9.215, 6.668], [1.891, 0.118, 5.836], [8.72, 7.7, 10.416], [4.352, 3.371, 7.713], [7.528, 1.554, 11.524], [10.084, 5.055, 5.705], [0.534, 0.724, 6.539], [8.786, 3.682, 10.183], [1.067, 7.062, 6.158], [2.487, 1.317, 12.138], [6.721, 3.896, 12.057], [8.748, 9.251, 8.289], [8.274, 3.358, 5.296], [9.363, 3.619, 7.735], [5.638, 2.512, 8.302], [4.158, 3.201, 11.562], [6.503, 0.292, 11.43], [4.654, 5.329, 12.788], [2.268, 5.966, 15.375], [4.597, 10.316, 5.737], [0.81, 0.624, 8.169], [6.348, 6.304, 9.042], [5.203, 3.797, 12.656], [1.663, 10.428, 11.93], [2.168, 0.381, 9.059], [7.698, 5.417, 9.038], [6.443, 9.841, 12.753], [2.992, 6.212, 10.841], [0.088, 1.874, 18.366], [6.264, 0.79, 16.028], [7.128, 8.881, 20.742], [2.032, 0.864, 24.272], [2.04, 0.988, 20.881], [1.948, 2.465, 19.39], [3.781, 7.262, 24.703], [3.781, 10.069, 24.644], [7.28, 10.071, 24.652], [7.283, 2.013, 24.702], [3.782, 4.82, 24.649], [7.694, 1.044, 20.891], [7.189, 3.612, 21.082], [0.108, 8.725, 21.125], [9.022, 4.866, 22.696], [4.002, 1.075, 20.261], [9.03, 7.588, 22.888], [9.031, 0.866, 24.274], [5.53, 10.114, 22.69], [4.438, 3.196, 16.64], [3.787, 8.789, 21.195], [5.247, 9.934, 20.32], [3.873, 3.728, 21.065], [2.032, 6.114, 24.276], [9.848, 1.767, 14.477], [4.429, 8.901, 18.792], [9.021, 10.115, 22.69], [6.765, 8.636, 17.499], [7.28, 4.822, 24.657], [5.531, 4.866, 22.695], [5.533, 0.865, 24.276], [7.42, 6.08, 20.71], [5.668, 4.954, 20.548], [2.861, 8.702, 16.452], [3.781, 2.01, 24.702], [0.282, 3.451, 23.176], [3.752, 6.623, 18.227], [1.937, 7.872, 20.532], [2.029, 4.862, 22.694], [8.881, 9.142, 18.763], [3.784, 8.7, 23.173], [2.032, 2.336, 22.884], [5.532, 7.587, 22.89], [2.029, 10.111, 22.689], [2.787, 9.914, 17.952], [9.304, 5.124, 20.446], [0.279, 10.07, 24.642], [0.282, 7.262, 24.702], [0.025, 1.002, 20.389], [0.869, 9.455, 15.033], [0.282, 8.699, 23.172], [8.968, 3.458, 19.256], [7.282, 3.456, 23.179], [9.129, 10.068, 20.549], [7.283, 7.264, 24.704], [3.782, 3.451, 23.176], [6.293, 0.671, 18.802], [3.928, 2.734, 18.549], [0.283, 2.011, 24.701], [9.03, 6.116, 24.279], [5.534, 2.338, 22.89], [0.328, 3.727, 21.112], [7.446, 7.49, 19.135], [5.533, 6.115, 24.28], [9.032, 2.339, 22.888], [0.28, 4.82, 24.647], [8.891, 7.468, 15.896], [2.095, 4.619, 20.474], [3.108, 4.64, 18.627], [2.032, 7.585, 22.886], [9.093, 6.447, 18.807], [7.281, 8.705, 23.176], [4.685, 1.723, 15.516], [7.412, 2.284, 19.564], [7.428, 10.34, 17.262], [3.768, 1.031, 17.419], [2.938, 8.987, 14.55], [10.417, 3.781, 15.014], [5.133, 2.829, 13.984], [10.448, 8.04, 17.119], [2.48, 9.318, 12.748], [3.344, 6.327, 20.425], [1.999, 9.863, 19.858], [1.942, 7.674, 18.54], [4.818, 8.715, 14.45], [8.834, 5.172, 14.563], [8.582, 7.002, 14.091], [5.792, 3.383, 19.113], [2.494, 7.145, 14.272], [9.926, 10.357, 14.304], [3.435, 0.515, 14.852], [0.674, 6.126, 20.486], [8.598, 1.251, 18.256], [8.884, 10.169, 16.082], [1.897, 4.543, 14.688], [0.26, 3.204, 16.972], [5.659, 6.296, 18.909], [0.871, 6.365, 16.184], [0.888, 0.214, 17.654]]}, "structure_after_r2SCAN": {"cell_angstrom": [10.5, 10.5, 30.0], "elements": "O Si O O O O O O O O O O O Si Si Si O O Si Si O O O O Si Si O Si Si O Si O Si O O O O Si O Si Si O O O Si O O O O O Si O O O O O O O Si O Si O Si O O Si Si Si Si O O O Hf O O Hf Hf O O O O O O O O O O O O Hf O O O Hf O Hf O O O O O O Hf O Hf O O Hf Hf Hf O O Hf O O O Hf Hf O O O O Hf O Hf Hf O Hf O Hf O Hf O O Hf Hf O O O Hf O O O Hf Ta Ta Ta O Ta Ce O Ce O O O O O O Ta O O Ta O O O O O O O O O", "tags": "011001110001000011001101111100011001001110000010100101100001111000110011111211222221112122211112112122211122112122221122112121221122211222111212111111111111111111111111111", "positions_angstrom": [[9.02, 7.674, 6.177], [5.817, 8.567, 13.15], [4.861, 7.963, 11.987], [6.569, 7.898, 8.787], [5.704, 0.952, 7.829], [0.283, 0.208, 12.691], [6.869, 7.379, 13.55], [3.043, 1.713, 9.611], [7.184, 9.766, 6.239], [5.627, 4.313, 5.611], [6.888, 3.154, 7.496], [3.579, 6.374, 16.49], [9.786, 10.264, 6.137], [10.114, 6.482, 6.515], [3.222, 9.884, 6.457], [6.782, 3.162, 5.867], [9.796, 6.795, 12.593], [9.094, 9.036, 13.89], [4.653, 4.762, 6.877], [9.652, 3.538, 6.152], [5.58, 6.039, 10.419], [0.338, 5.757, 10.319], [3.261, 10.345, 8.009], [6.157, 2.834, 9.784], [4.491, 6.452, 11.532], [1.721, 6.745, 9.995], [1.749, 10.198, 10.433], [10.066, 7.104, 11.055], [9.175, 4.836, 8.774], [6.327, 1.685, 5.377], [5.993, 0.391, 6.305], [7.117, 9.948, 10.203], [3.726, 1.84, 11.091], [0.166, 2.249, 6.01], [3.303, 5.57, 6.452], [0.894, 7.98, 10.693], [5.41, 5.811, 7.843], [2.508, 6.942, 6.869], [4.991, 0.801, 11.205], [7.445, 3.113, 10.8], [7.803, 8.719, 9.466], [2.224, 7.022, 8.462], [3.272, 8.268, 6.377], [9.987, 6.098, 8.107], [8.67, 9.215, 6.668], [1.891, 0.118, 5.836], [8.707, 7.746, 10.431], [4.352, 3.371, 7.713], [7.594, 1.616, 11.482], [10.084, 5.055, 5.705], [0.534, 0.724, 6.539], [8.833, 3.739, 10.186], [1.067, 7.062, 6.158], [2.525, 1.51, 12.129], [6.755, 3.962, 12.032], [8.748, 9.251, 8.289], [8.274, 3.358, 5.296], [9.363, 3.619, 7.735], [5.638, 2.512, 8.302], [4.213, 3.308, 11.513], [6.554, 0.37, 11.391], [4.689, 5.44, 12.79], [2.308, 6.295, 15.509], [4.597, 10.316, 5.737], [0.81, 0.624, 8.169], [6.348, 6.304, 9.042], [5.231, 3.911, 12.628], [1.73, 10.599, 12.011], [2.168, 0.381, 9.059], [7.698, 5.417, 9.038], [6.586, 9.917, 12.706], [3.004, 6.35, 10.882], [0.08, 2.522, 18.421], [6.345, 1.26, 16.139], [7.051, 9.522, 20.857], [1.983, 1.526, 24.33], [2.029, 1.583, 20.916], [1.915, 3.101, 19.463], [3.732, 7.925, 24.762], [3.732, 10.732, 24.702], [7.231, 10.734, 24.71], [7.234, 2.675, 24.76], [3.733, 5.482, 24.707], [7.709, 1.715, 20.973], [7.173, 4.242, 21.109], [0.083, 9.4, 21.174], [8.973, 5.529, 22.754], [3.985, 1.741, 20.39], [8.982, 8.25, 22.946], [8.982, 1.528, 24.332], [5.481, 10.777, 22.748], [4.411, 3.645, 16.63], [3.683, 9.467, 21.266], [5.16, 10.57, 20.368], [3.831, 4.421, 21.14], [1.983, 6.777, 24.334], [9.988, 1.92, 14.662], [4.343, 9.486, 18.894], [8.972, 10.778, 22.748], [6.705, 9.142, 17.609], [7.231, 5.485, 24.716], [5.482, 5.529, 22.753], [5.484, 1.527, 24.334], [7.35, 6.697, 20.828], [5.606, 5.523, 20.595], [3.288, 8.969, 16.619], [3.732, 2.673, 24.76], [0.234, 4.113, 23.234], [3.726, 7.345, 18.186], [1.882, 8.547, 20.527], [1.98, 5.524, 22.752], [8.793, 9.693, 18.878], [3.735, 9.363, 23.231], [1.984, 2.998, 22.942], [5.483, 8.25, 22.949], [1.98, 10.773, 22.747], [2.666, 10.441, 17.841], [9.229, 5.685, 20.534], [0.23, 10.732, 24.7], [0.234, 7.925, 24.76], [0.007, 1.604, 20.416], [1.077, 9.764, 15.297], [0.233, 9.362, 23.23], [8.926, 4.057, 19.282], [7.233, 4.118, 23.237], [9.093, 10.711, 20.618], [7.234, 7.926, 24.762], [3.734, 4.114, 23.234], [6.331, 1.187, 18.896], [3.873, 3.35, 18.559], [0.234, 2.674, 24.759], [8.981, 6.779, 24.337], [5.485, 3.0, 22.948], [0.268, 4.364, 21.163], [7.309, 8.085, 19.307], [5.484, 6.778, 24.338], [8.983, 3.002, 22.946], [0.232, 5.483, 24.705], [8.746, 7.535, 16.0], [2.048, 5.28, 20.496], [3.1, 5.246, 18.693], [1.983, 8.247, 22.944], [8.949, 7.0, 18.862], [7.232, 9.367, 23.234], [4.712, 2.082, 15.646], [7.39, 2.862, 19.59], [7.496, 10.791, 17.384], [3.81, 1.525, 17.572], [3.093, 9.26, 14.688], [10.52, 4.003, 14.935], [5.139, 3.01, 13.999], [10.209, 8.158, 17.302], [2.613, 9.578, 12.879], [3.225, 7.02, 20.39], [2.0, 10.515, 19.785], [1.785, 8.34, 18.507], [4.945, 8.944, 14.441], [8.919, 5.336, 14.567], [8.629, 7.173, 14.12], [5.738, 3.924, 19.17], [2.533, 7.466, 14.403], [10.095, 10.539, 14.503], [3.483, 0.775, 15.081], [0.578, 6.762, 20.466], [8.611, 1.804, 18.298], [8.928, 10.379, 16.201], [1.965, 4.884, 14.792], [0.224, 3.808, 16.982], [5.582, 6.889, 19.006], [0.915, 6.731, 16.314], [0.928, 0.973, 17.604]]}, "run_times": ["melt and quench of 2 cells with the learned potential PET-MAD, 64 runs (171 atoms): 2,213 to 5,624 s each on 4 vCPUs (AMD EPYC, Intel Xeon).", "r²SCAN relaxation, 128 runs (171 atoms): 453 to 12,162 s each on 16 vCPUs (AMD EPYC, Intel Xeon).", "HSE06 single point, 4 runs (171 atoms): 829 to 1,451 s each on 16 vCPUs (Intel Xeon)."]}